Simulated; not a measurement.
{"property": "capture of carriers at a defect's level", "host": "β-Ga₂O₃", "formula": "Ga2O3", "space_group": "C2/m", "defect": "Se on a site of O", "symbol": "Se_O", "level": "(+5/+4)", "lies_on": "site 2 of O's 3 kinds (4 Ga at a mean 2.01 Å in the crystal)", "series": ["Capture at the levels of Se_O in β-Ga₂O₃", "Capture at the (+5/+4) level of Se_O in β-Ga₂O₃, alone and with a neighbouring defect", "Capture at the (+5/+4) level of defects on a site of O in β-Ga₂O₃", "Capture at the (+5/+4) level of Se on an anion's site, in several hosts"], "method": "Every value is calculated by DFT, and not measured, in our plane-wave PAW DFT code. Each is under its method's name: the screened hybrid HSE06; DD-r²SCAN, which is r²SCAN with a share of 1/ε∞ = 0.265 of unscreened exact exchange; the middle-range hybrid HISS; or plain r²SCAN, whose gap is too narrow. The cell has 170 sites, on r²SCAN's lattice, with one mean-value k-point and smooth cutoffs centred on 510 eV (HSE06 and HISS) and 540 eV (DD-r²SCAN and r²SCAN). Each charge's start came from a search of many sites, shapes and spins in r²SCAN and HSE06. HSE06 relaxed those starts. To find two states that a downhill path joins, one charge's structure is then given the other charge and relaxed. Each method relaxed both states at those spins, and followed each along the line through the minima, with closed shells kept unpolarised. Lower electronic states were searched for at both minima's structures, and not at the other points. The points take a looser SCF tolerance than the default, which moved a test's energy by under 0.2 meV. Where the carrier leaves its orbital on the defect, the difference of the two curves is extended as a straight line. Levels have Kumagai and Oba's correction (Phys. Rev. B 89, 195205), and count from that method's own band edges. The ions beyond the cell are added, as a second vibration that a point charge displaces, to the relaxation energies, Huang–Rhys factors, light, barriers and cross-sections. Cross-sections follow Alkauskas, Yan and Van de Walle (Phys. Rev. B 90, 075202), on each method's anharmonic curves. All take HSE06's electron–phonon coupling with the bands within 26 meV of the edge, uncorrected for the cell's charge, and a point charge's Sommerfeld factor at HSE06's harmonic mean mass. That analysis is by our own code. There is no spin–orbit coupling, dispersion term, vibrational entropy or narrowing of the gap by vibrations.", "lab_check": {"result": "This kind missed most of the marks that were set before it was compared with measurements. Only its levels passed. The figures are HSE06's, mostly for Si, Ge and GaN, and no gate oxide or silicon nitride was checked.", "levels": "Passed in HSE06 and DD-r²SCAN, and missed in the other two. 55 of 57 were found, and missed by 0.13 eV on average (10% of the gap), and by up to 0.67. DD-r²SCAN's missed by 0.13, HISS's by 0.18 and r²SCAN's by 0.28. Differences within a host missed by 0.14 eV, which is 90% of their mean size, though those over 0.2 eV had the right sign in 93% of pairs. The only three in oxides (Ga₂O₃ and ZnO) were all about 0.4 eV too shallow (34 to 71% of their depth). HSE06's gaps of GaN and AlN are 8% too narrow, and the other hybrids' 5 to 16% too wide. Oxides' gaps may be further off.", "relaxation_energies": "Missed. 20 were too large by 0.17 eV on average (53% of the measured mean), as an offset and not a factor, and the other hybrids' were larger still. In GaN about 0.07 eV of that comes from how the measured ones are defined. Changes within a host were good to 28%, and those over 0.1 eV had the right sign in 96% of pairs. Ten phonon energies were 37% too low, largely as they leave out the ions beyond the cell.", "light": "Missed. All 16 energies were too low, by 0.45 eV on average (17%; DD-r²SCAN's missed by 12% and HISS's by 11%) and by up to 1.3 in ZnO, though changes over 0.2 eV within a host all had the right sign. Ten widths in GaN were within 11% on average, but their order was unreliable.", "cross_sections": "Missed badly. 30 of 44 got a value. The 16 that release under three times their relaxation energy were off by a median factor of 10, and by up to 10⁵. The other 14 were off by a median factor of about 6,000, and by up to 10¹⁰ or more, nearly all too low, as were all 7 at attractive centres.", "barriers": "Missed. The cross-sections' own had a value for only 11, which missed by 0.02 eV on average, or as much as their size. Of the 16 classical barriers on the curves, 8 were under 0.1 eV, and the rest were 0.12 to 2.3 eV. So a high barrier or a small cross-section here doesn't show that the real capture is slow."}, "known_error": "A random sample, of 69 levels of 25 defects, was repeated in HSE06 in a cell about twice as large, at one k-point. In gaps over 2 eV the levels moved by 0.3% of the gap on average, the relaxation energies by 1.5% of their mean and the barriers by 5% of theirs. In narrower gaps those were 1.3%, 7% and 27%, the last mostly in a few cases. Cross-sections typically moved under twofold, but at worst by over 10⁵ (in Ge). By the later, fuller set of those repeats, about one in nine distances between the minima, and one in seven Huang–Rhys factors, moved by 10% or more. Searching 26 crossings in all coordinates changed their barriers by about 20% of their mean, and lowered 5 by over 0.1 eV. In a small cell, VASP's HSE06 repeated 172 sums of the two relaxation energies to 0.3% of their mean in the wider gaps, and to 0.5% in the narrower. In one more it ended in another electronic state, and was 55% higher. A barrier that rests on an extended curve is rough. Searching 47 defects again, with three times the random moves, found a state that was over 0.1 eV lower at 5 of their 154 stable charges (3%), all in oxides.", "definitions": "Q is the mass-weighted distance along the straight line from the higher charge's minimum (x = 0) to the lower's (x = 1). A charge's relaxation energy is its energy at the other's structure above its own minimum. Its phonon energy is from the cell's curvature along Q about that minimum, and its Huang–Rhys factor counts the phonons in its relaxation. A barrier on the curves is the least classical energy at which the two states meet, with the carrier at its band's edge. Tunnelling or a crossing off the line can make a real activation energy far lower, and a repulsive centre's field adds to it. Marcus's is (released − λ)²/4λ, for the mean relaxation energy λ, where the two are within twofold. A capture is inverted if it releases more than the final charge's relaxation energy. Light's energies are vertical ones, between the level and that band's edge. They're given where they lie in the gap and both charges keep the carrier on the defect, and don't show that it glows. A width is at half height, for a Gaussian. It takes one vibration along the line for all those in the cell, and so is narrower than they would give wherever soft and stiff ones both take part. A cross-section is for direct capture by many phonons alone, into one final structure, and is the coefficient over √(3kT/m), with the density-of-states mass. It leaves out capture through excited or hydrogen-like states, other vibrations, Auger capture and light, so a real one can be far larger. The carrier is taken to be in its band, though many oxides trap holes by themselves. A host's atom between the sites, with an empty site beside it, has sometimes just swung aside by about 1 Å, with its bonds whole. A small v is a vacancy.", "notes_with_values_in_HSE06_unless_they_name_another_method": ["In this host HSE06 traps a hole with no defect, about 0.24 eV from its band's edge. So a defect binds one only by as much as its level is deeper than that.", "Some of these results are doubtful; see the notes after them."], "band_gap_eV": {"HSE06": 4.21, "DD-r²SCAN": 5.54, "HISS": 5.39, "r²SCAN": 3.02}, "level_above_valence_band_eV": {"HSE06": 0.56, "DD-r²SCAN": 1.2, "HISS": 1.06, "r²SCAN": -0.21}, "distance_between_the_minima_u½Å": {"HSE06": 3.11, "DD-r²SCAN": 3.11, "HISS": 3.07, "r²SCAN": 3.0}, "longest_move_of_an_atom_Å": {"HSE06": 0.2, "DD-r²SCAN": 0.2, "HISS": 0.2, "r²SCAN": 0.19}, "part_of_each_relaxation_energy_from_ions_beyond_the_cell_eV": 0.3, "states": [{"charge": 5, "net_spin_μB": 1, "structure_in_HSE06": "One Ga lies between the sites, with 4 O at 1.81 to 1.98 Å. One Ga lies between the sites, with 4 O at 1.78 to 1.98 Å and 1 Se at 2.68 Å. One Se lies between the sites, with 2 O at 1.70 Å and 1 Ga at 2.68 Å. A 4-fold site of Ga is empty, 1.19 Å from the Ga, 4.36 Å from the Ga and 1.98 Å from the Se. A 6-fold site of Ga is empty, 4.41 Å from the Ga, 1.24 Å from the Ga and 1.46 Å from the Se. A 4-fold site of O is empty, 3.04 Å from the Ga, 2.77 Å from the Ga and 1.58 Å from the Se.", "relaxation_is_a_rough_one_from_an_extended_curve_in": "r²SCAN", "relaxation_energy_eV": {"HSE06": 1.21, "DD-r²SCAN": 1.28, "HISS": 1.33, "r²SCAN": 1.05}, "phonon_energy_meV": {"HSE06": 29, "DD-r²SCAN": 30, "HISS": 31, "r²SCAN": 28}, "Huang_Rhys_factor": {"HSE06": 35.0, "DD-r²SCAN": 36.0, "HISS": 37.0, "r²SCAN": 31.0}}, {"charge": 4, "net_spin_μB": 0, "structure_in_HSE06": "One Ga lies between the sites, with 4 O at 1.80 to 2.03 Å. One Ga lies between the sites, with 4 O at 1.81 to 2.06 Å and 1 Se at 2.41 Å. One Se lies between the sites, with 2 O at 1.76 Å and 1 Ga at 2.41 Å. A 4-fold site of Ga is empty, 1.05 Å from the Ga, 4.27 Å from the Ga and 2.07 Å from the Se. A 6-fold site of Ga is empty, 4.27 Å from the Ga, 1.17 Å from the Ga and 1.29 Å from the Se. A 4-fold site of O is empty, 2.90 Å from the Ga, 2.67 Å from the Ga and 1.46 Å from the Se.", "relaxation_energy_eV": {"HSE06": 1.47, "DD-r²SCAN": 1.55, "HISS": 1.58, "r²SCAN": 1.33}, "phonon_energy_meV": {"HSE06": 32, "DD-r²SCAN": 33, "HISS": 34, "r²SCAN": 31}, "Huang_Rhys_factor": {"HSE06": 40.0, "DD-r²SCAN": 41.0, "HISS": 41.0, "r²SCAN": 37.0}}], "electron_capture": {"reaction": "Se_O(+5) + e⁻ → Se_O(+4)", "centre": "attractive", "energy_released_eV": {"HSE06": 3.65, "DD-r²SCAN": 4.34, "HISS": 4.33, "r²SCAN": 3.23}, "barrier_rests_on_an_extended_curve_in": "HSE06, DD-r²SCAN, HISS and r²SCAN", "Marcus's_barrier_eV": {"HSE06": 1.0, "DD-r²SCAN": 1.5, "HISS": 1.43, "r²SCAN": 0.88}, "emitted_light_eV": {"HSE06": 2.18, "DD-r²SCAN": 2.79, "HISS": 2.75, "r²SCAN": 1.9}, "its_width_at_0_K_eV": {"HSE06": 0.59, "DD-r²SCAN": 0.62, "HISS": 0.62, "r²SCAN": 0.57}, "doubts_on_the_cross_section": "An attractive centre often captures much faster through its hydrogen-like states.", "direct_multiphonon_cross_section_at_300_K_cm²": {"HSE06": 2.5e-23, "DD-r²SCAN": "under 1e-24", "HISS": "under 1e-24", "r²SCAN": 3e-22}, "in_HSE06": {"coupling_eV_per_u½Å": 0.003, "coupling_taken_at": "Se_O(+4)", "Sommerfeld_factor_at_300_K": 38.0, "coefficient_at_300_K_cm³_per_s": 5.7e-16, "cross_section_cm²": {"150 K": "under 1e-24", "450 K": 7.3e-22}, "its_activation_energy_near_300_K_eV": 0.2}}, "hole_capture": {"reaction": "Se_O(+4) + h⁺ → Se_O(+5)", "centre": "repulsive", "energy_released_eV": {"HSE06": 0.56, "DD-r²SCAN": 1.2, "HISS": 1.06, "r²SCAN": -0.21}, "barrier_on_the_curves_eV": {"DD-r²SCAN": 0.0, "HISS": 0.02}, "Marcus's_barrier_eV": {"HSE06": 0.11, "DD-r²SCAN": 0.01, "HISS": 0.03, "r²SCAN": 0.41}, "absorbed_light_that_frees_the_carrier_eV": {"HSE06": 2.03, "DD-r²SCAN": 2.75, "HISS": 2.64, "r²SCAN": 1.12}, "doubts_on_the_cross_section": "A point charge overstates the repulsion of so heavy or weakly screened a carrier.", "direct_multiphonon_cross_section_at_300_K_cm²": {"HSE06": "under 1e-24", "DD-r²SCAN": "under 1e-24", "HISS": "under 1e-24", "r²SCAN": "under 1e-24"}, "in_HSE06": {"coupling_eV_per_u½Å": 0.0076, "coupling_taken_at": "Se_O(+5)", "Sommerfeld_factor_at_300_K": 2.2e-15}}, "agreement_between_methods": {"the_level_lies": {"in the gap's lower half": "HSE06, DD-r²SCAN and HISS", "outside the gap": "r²SCAN"}, "the_lower_barrier_on_the_curves_is": {"the hole's": "HSE06, DD-r²SCAN, HISS and r²SCAN"}, "the_electron's_capture_is": {"inverted": "HSE06, DD-r²SCAN, HISS and r²SCAN"}, "the_hole's_capture_is": {"not inverted": "HSE06, DD-r²SCAN, HISS and r²SCAN"}, "range_of_λ_among_the_hybrids_as_percent_of_its_mean": 8}, "atoms_in_HSE06": {"orbital_that_takes_the_carrier": "By Löwdin's projections at x = 0.5 and one k-point, which can make like atoms differ, it has 42% on Se1 (mostly p), 15% on O8 (mostly p), 10% on O1 (mostly p), 10% on O2 (mostly p) and 6% on Ga2 (mostly p), and 1% on the half of the atoms that is furthest from the defect.", "bonds_and_near_distances_that_change_most_Å_from_+5_to_+4": ["Se1–O8 2.30 → 2.64", "Ga2–Se1 2.683 → 2.412", "Ga6–O1 2.417 → 2.294", "Ga7–O2 2.403 → 2.295", "Ga5–O8 2.023 → 1.932", "O8–Ga4 2.008 → 1.925", "Ga2–O9 1.978 → 2.057"], "columns": "atom | place at x = 0, in Å from the defect's middle | move to x = 1, in Å | moments at x = 0 and 1, in μB | Bader charges likewise", "nearest_atoms": ["Ga1 | 2.61 0.00 -1.08 | -0.12 -0.01 0.06 | 0.01 0.00 | 1.97 1.95", "Ga2 | -2.50 0.00 1.06 | 0.10 0.00 -0.01 | 0.07 0.00 | 1.90 1.87", "Se1 | -0.37 0.00 -0.58 | -0.09 0.01 0.18 | 0.42 0.00 | 1.53 1.08", "O3 | -3.63 0.00 -0.32 | -0.01 0.00 0.05 | 0.01 0.00 | -1.31 -1.32", "O4 | 2.61 -1.52 -0.09 | -0.01 -0.03 0.01 | 0.00 0.00 | -1.33 -1.33", "O5 | 2.63 1.52 -0.09 | -0.01 0.02 0.01 | 0.00 0.00 | -1.33 -1.33", "O6 | -1.85 1.60 1.70 | -0.01 0.04 0.05 | 0.03 0.00 | -1.32 -1.34", "O7 | -1.84 -1.60 1.70 | -0.01 -0.05 0.05 | 0.03 0.00 | -1.32 -1.34", "O8 | 1.19 -0.01 -2.27 | 0.10 0.00 -0.11 | 0.17 0.00 | -1.23 -1.31", "O9 | -3.90 0.00 2.45 | 0.00 -0.01 -0.01 | 0.00 0.00 | -1.35 -1.35", "O10 | 4.59 0.00 -1.02 | -0.07 0.00 0.00 | 0.00 0.00 | -1.33 -1.34", "Ga3 | 0.11 1.68 2.42 | -0.03 0.01 0.02 | 0.00 0.00 | 2.02 2.01", "Ga4 | 1.50 1.54 -3.50 | 0.02 -0.01 -0.01 | 0.01 0.00 | 2.06 2.06", "Ga5 | 1.50 -1.57 -3.51 | 0.02 0.02 0.00 | 0.01 0.00 | 2.06 2.06", "Ga6 | -1.67 3.16 0.31 | 0.00 -0.03 -0.03 | 0.00 0.00 | 2.05 2.05", "Ga7 | -1.65 -3.17 0.30 | 0.00 0.03 -0.02 | 0.00 0.00 | 2.05 2.05"]}, "curves_in_HSE06": {"columns": "x | Q in u½Å | the cell's energy in eV above its own minimum, of Se_O(+5) | of Se_O(+4). Brackets mark a point that the curve leaves out, as one charge's electrons are changing their state there or before it, and a dash one that wasn't obtained.", "points": ["-1.58 | -4.92 | 2.213 | –", "-0.76 | -2.38 | 0.611 | (3.394)", "-0.38 | -1.19 | 0.149 | 2.211", "0.00 | 0.00 | 0.000 | 1.171", "0.25 | 0.78 | 0.060 | 0.662", "0.50 | 1.55 | 0.235 | 0.295", "0.75 | 2.33 | 0.521 | 0.074", "1.00 | 3.11 | 0.911 | 0.000", "1.34 | 4.18 | 1.602 | 0.145", "1.70 | 5.27 | (2.255) | 0.611", "2.04 | 6.35 | – | 1.417", "2.39 | 7.43 | – | 2.626"]}, "host_crystal": {"primitive_cell_Å": ["0.0000 3.0398 0.0000", "-1.3888 0.0000 5.6410", "6.1283 -1.5199 0.0022"], "supercell_matrix": [[-2, -2, -1], [-4, 1, 0], [1, -1, -2]], "nearest_image_Å": 12.6, "means_over_directions_in_r²SCAN": {"optical_permittivity": 3.78, "static_permittivity": 11.0, "mean_longitudinal_optical_phonon_meV": 80}, "masses_of_one_band_and_valley_in_HSE06": {"electron": {"density_of_states": 0.27, "harmonic_mean": 0.27}, "hole": {"density_of_states": 3.7, "harmonic_mean": 3.6}}}, "notes_on_the_results": {"notes_with_values_in_HSE06_unless_they_name_another_method": ["In Se_O(+5), Se has left its site.", "Se_O(+5) is never the lowest charge (a negative U), by at least 0.38 eV: +6 and +4 are equal at 0.94 eV from the valence band's edge.", "In Se_O(+4), Se has left its site.", "In HSE06, DD-r²SCAN, HISS and r²SCAN the charge correction of Se_O(+5) is large or fits poorly, so the level is less sure.", "In HSE06, DD-r²SCAN, HISS and r²SCAN the charge correction of Se_O(+4) is large or fits poorly, so the level is less sure.", "In r²SCAN the level lies outside the gap, so one of the two charges would give up its carrier to a band."]}, "run_times": ["HSE06 relaxation and search for lower electronic states in our DFT code, 3 runs (170 atoms): 25 to 28 s each on one H100.", "HSE06 in our DFT code: both charges' relaxations, the points of both curves, and the searches for lower electronic states (170 atoms): 191 s on one H100.", "HSE06 relaxation of the perfect supercell, and band edges in the primitive cell, in our DFT code (170 atoms): 19 s on one H200.", "HSE06 electron–phonon couplings with the band edges in our DFT code (170 atoms): 176 s on one H100.", "DD-r²SCAN in our DFT code: both charges' relaxations, the points of both curves, and the searches for lower electronic states (170 atoms): 245 s on one H100.", "DD-r²SCAN relaxation of the perfect supercell, and band edges in the primitive cell, in our DFT code (170 atoms): 17 s on one H200.", "HISS in our DFT code: both charges' relaxations, the points of both curves, and the searches for lower electronic states (170 atoms): 243 s on one H100.", "HISS relaxation of the perfect supercell, and band edges in the primitive cell, in our DFT code (170 atoms): 51 s on one H200.", "r²SCAN in our DFT code: both charges' relaxations, the points of both curves, and the searches for lower electronic states (170 atoms): 981 s on 32 vCPUs (AMD EPYC 9755).", "r²SCAN relaxation of the perfect supercell, and band edges in the primitive cell, in our DFT code (170 atoms): 20 s on 32 vCPUs (AMD EPYC)."]}